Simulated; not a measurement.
{"formula": "PbAsO2F", "space_group": "Cmcm", "property": "band gap", "method": {"name": "HSE06, without phonons or spin–orbit coupling, but for the values that name the coupling", "program": "dft", "known_error": "In our tests on ten halides of Tl or Pb, HSE06 without spin–orbit coupling missed the measured gap by 0.3 eV on average, either way."}, "notes": ["The change that spin–orbit coupling makes to the gap is from HSE06 made self-consistent with it.", "In our tests on five halides of Tl or Pb, HSE06's gap with the coupling was 0.4 to 1.0 eV narrower than the measured one."], "values": {"band_gap_eV": 3.23, "gap_type": "direct", "valence_top_at": "Γ", "conduction_bottom_at": "Γ", "least_direct_gap_eV": 3.23, "band_gap_with_spin_orbit_eV": 2.96, "least_direct_gap_with_spin_orbit_eV": 2.96}, "structure": {"cell": {"a": 5.263, "b": 11.516, "c": 5.023}, "sites": [["Pb", "4c", 0, 0.1491, 0.25], ["As", "4c", 0, 0.4314, 0.25], ["O", "8e", 0.2748, 0, 0], ["F", "4c", 0, 0.7585, 0.25]], "relaxed_in": "r²SCAN", "starting_structure": "a guess, made by putting other elements into a known structure and scaling its cell"}, "ground_state": {"method": "r²SCAN", "program": "dft", "energy_above_hull_meV_per_atom": 145, "band_gap_eV": 2.66, "band_gap_with_spin_orbit_eV": 2.4, "magnetic_order": "none"}, "run_times": {"this_property": ["HSE06 single point with band energies (10 atoms, 90 k-points, bands at 5 k-points): 16 s on 16 vCPUs (Intel Xeon).", "HSE06 single point (10 atoms, 36 k-points): 7 s on 16 vCPUs (Intel Xeon).", "HSE06+SOC single point (10 atoms, 36 k-points): 45 s on 16 vCPUs (Intel Xeon).", "Together these used 18 vCPU-minutes."]}}